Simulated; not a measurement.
{"formula": "N2TeS2", "space_group": "C2/m", "property": "band gap under pressure", "method": {"name": "r²SCAN+rVV10, from cells of slightly less and more volume with the shape and atoms relaxed, at 0 K", "program": "dft", "known_error": "In our tests of r²SCAN on nine mostly stiff crystals without moments, the gap's dE/d ln V was on average 1.0 eV from the measured one and its dE/dP 7 meV per GPa, though a soft crystal's error per GPa can be many times that."}, "notes": ["The slopes leave out spin–orbit coupling, which can change them.", "The remaining notes are on the crystal's structure and ground state.", "Without spin–orbit coupling, a narrow gap in r²SCAN+rVV10 of a compound of Sb, Te, Hg or Tl can be too wide as well as too narrow."], "caution": "Some of these results are doubtful; see the notes after them.", "values": {"gap_slope_with_pressure_meV_per_GPa": null, "gap_slope_with_log_volume_eV": null, "least_direct_gap_slope_with_log_volume_eV": null, "hydrostatic_bulk_modulus_GPa": null}, "structure": {"cell": {"a": 6.567, "b": 3.785, "c": 10.066, "beta": 109.91}, "sites": [["N", "4i", 0.4575, 0, 0.5382], ["Te", "2a", 0, 0, 0], ["S", "4i", 0.248, 0, 0.8368]], "relaxed_in": "r²SCAN+rVV10", "starting_structure": "a calculated one from the Alexandria database"}, "ground_state": {"method": "r²SCAN+rVV10", "program": "dft", "energy_above_hull_meV_per_atom": 68, "band_gap_eV": 0.76, "band_gap_with_spin_orbit_eV": 0.67, "magnetic_order": "none"}, "notes_on_the_results": {"notes": ["Under pressure the cell's shape doesn't follow smoothly, so the numbers that follow may be far off, and don't count as results. With 2% less and more volume (steps of 0.02 in ln V), and the shape and atoms relaxed, the pressure changes by +0.25 and −0.20 GPa, which is a bulk modulus of 11.4 GPa. Each 1% of volume changes a by 0.10%, b by 0.08% and c by 0.71%, and the angles too. The r²SCAN+rVV10 gap changes by +11 meV when squeezed and by −12 meV when stretched, so dE/d ln V is −0.57 eV and dE/dP is 50.3 meV per GPa. The least direct gap changes by −7 meV when squeezed and by +4 meV when stretched, so its dE/d ln V is 0.28 eV and its dE/dP is −24.3 meV per GPa."]}, "run_times": {"this_property": ["r²SCAN+rVV10 relaxation in a fixed cell, 9 runs (5 atoms, 400 k-points): from 5 s (1 step) to 18 s (4 steps) on 16 vCPUs, summing to 1.9 min.", "r²SCAN+rVV10 single point with band energies, 3 runs (5 atoms, 192 k-points, bands at 79 k-points): 6 s each on 4 vCPUs (AMD EPYC), summing to 18 s.", "Together these used 31 vCPU-minutes."]}}